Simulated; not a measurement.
{"step": "acac* + NH3* → Hacac* + NH2*", "abbreviations": {"Hacac": "acetylacetone (enol), C5H8O2", "acac": "acetylacetonate, C5H7O2"}, "face": "Rh(100)", "about": "Part of a network of reactions for the thermal atomic layer deposition of Rh on itself. The slab was cut from the crystal at rev-vdW-DF2's lattice (a = 3.811 Å), and is 7.6 Å thick, with its lowest 60% of atoms held. In rev-vdW-DF2 its surface energy is 14% above that of the lowest face that was tried, (111). In rev-vdW-DF2's tests of this slab with Cl, CO and an adatom, a finer k-mesh than the energies' moved an energy of adsorption by up to 0.01 eV (0.6%), a wider cell (where the site was the same) by 0.007 eV (0.4%), and more held layers by 0.02 eV (1.1%), where the percentages are of those energies' mean size.", "method": "Plane-wave PAW DFT in our DFT code. rev-vdW-DF2 made the structures and vibrations, from starts that learned potentials proposed, and r²SCAN+rVV10, optB88-vdW and RPBE are single points on those structures. optB88-vdW is close kin to rev-vdW-DF2, so their agreement shows little, and RPBE has no dispersion, so it binds large fragments too weakly. A star marks what is adsorbed. Each fragment is alone in its cell on a clean face, where a film that grows is crowded and rough. Energies are electronic, with no zero-point energy unless they say so. The slab is Rh80, with its lowest 48 atoms held, in a cell of 1.16 nm² by 25 Å, with a dipole correction. Its k-mesh is 2×2 shifted for structures and 3×3 for energies, which are extrapolated from a Gaussian smearing of 0.2 eV. Each energy had a search for lower electronic states. rev-vdW-DF2's also tested for a magnet, and the other methods have spin only where it found one. Wavenumbers are with the slab held still, so by the reduced mass the stretch of a bond to one of its atoms is too low, by up to about half where that atom is much the lighter. Reactants and products are each at their lowest found, and apart, from runs that aren't among those timed here. Atoms count as bonded within 1.22 times the sum of their covalent radii plus 0.1 Å, and hollows of different stacking aren't told apart.", "search": "The learned potential PET-MAD began 18 scans and 40 guesses with the bonds half made, and refined the lowest, which it also tried at 24 other places. Another learned potential climbed from 32 copies of the lowest tops. DFT tried 2 of the lowest paths, and a lower one may exist. Moves between sites and conformers are taken to be faster than the step. One calculator jumped between all these structures, which is the likely cause of any warning on its trajectory's energy.", "known_errors": ["Against 15 barriers of small molecules on Ru, Rh, Ir and NiAl, derived from measurements (three are those of functionals that match molecular beams, one of them RPBE), the mean absolute error was 0.41 eV (46% of the mean size) in rev-vdW-DF2, 0.50 (55%) in r²SCAN+rVV10, 0.35 (39%) in optB88-vdW and 0.16 (18%) in RPBE. On average rev-vdW-DF2 put the 7 from the gas 0.56 eV (77%) too low, the 5 splittings on the surface 0.29 eV (31%) too low and the 3 recombinations 0.28 eV (22%) too high. In rev-vdW-DF2, 29 differences between them of over 0.2 eV (0.87 on average) were 58% off, and 86% had the right sign. So rev-vdW-DF2 missed our pass mark (0.2 eV and 25%, with differences under 50% off and 85% right in sign). RPBE met it. Trends between faces are barely tested. No measured case had a halogen, a precursor or a large ligand, or was on Mo or a silicide.", "A random 162 steps were searched again on PET-MAD alone, about three times as hard and from another seed. In rev-vdW-DF2 its top was over 0.1 eV lower (about 14% of a typical barrier) in 24, and that much higher in 11. Only 10 of the lower ones were converged saddles that lead to the products, and those were at most 0.5 eV lower.", "As a test of the program alone, VASP made r²SCAN+rVV10 single points on the same structures for 1099 steps of smaller fragments without spin. Its barriers differed from our DFT code's by a mean 0.004 eV (0.6% of their mean size), and by at most 0.03."], "outcome": "The top is a saddle that was converged on DFT's forces, with a negative curvature along its mode. DFT relaxations from its two sides gave the structures before and after it. Those could stop at 0.05 eV/Å, so either may be a shelf and no true minimum.", "top_above_the_reactants_eV": {"rev-vdW-DF2": 0.72, "r²SCAN+rVV10": 0.73, "optB88-vdW": 0.74, "RPBE": 0.89, "range": "0.17 eV, 22% of their mean size (0.02 eV without RPBE)"}, "reaction_energy_eV": {"rev-vdW-DF2": -0.2, "r²SCAN+rVV10": -0.24, "optB88-vdW": -0.16, "RPBE": 0.02, "range": "0.26 eV, 168% of their mean size (0.08 eV without RPBE)", "signs": "too near zero to tell"}, "rates": {"about": "By transition-state theory, at kT/h over the highest in free energy of the top and the two sides, with no tunnelling, diffusion or count of equivalent paths. Where two fragments meet, a constant is per site, and is to be multiplied by both coverages. The adsorbate's atoms vibrate harmonically on a rigid slab, with imaginary modes and those under 50 cm⁻¹ raised to that, which understates the entropy of what is loosely bound.", "°C": [200, 300, 400], "forward": {"rev-vdW-DF2_zero_point_change_to_the_top_eV": -0.06, "rev-vdW-DF2_prefactor_over_the_top_at_300_°C_per_s": "1.3e+11", "log10_rate_constant_per_s": {"rev-vdW-DF2": [4.0, 5.2, 6.1], "r²SCAN+rVV10": [4.0, 5.2, 6.1], "optB88-vdW": [3.9, 5.1, 6.0], "RPBE": [2.3, 3.8, 4.9], "range": [1.7, 1.4, 1.2], "range_without_RPBE": [0.1, 0.1, 0.1]}}, "backward": {"rev-vdW-DF2_zero_point_change_to_the_top_eV": -0.05, "rev-vdW-DF2_prefactor_over_the_top_at_300_°C_per_s": "1.0e+13", "log10_rate_constant_per_s": {"rev-vdW-DF2": [3.6, 5.3, 6.5], "r²SCAN+rVV10": [3.1, 4.9, 6.1], "optB88-vdW": [3.9, 5.5, 6.7], "RPBE": [4.2, 5.8, 6.9], "range": [1.1, 0.9, 0.8], "range_without_RPBE": [0.8, 0.6, 0.6]}}}, "in_rev-vdW-DF2": {"apart": {"acac*": "C to 1 Rh (×2); O to 1 Rh (×2); C to 2 Rh", "NH3*": "N to 1 Rh", "Hacac*": "C to 1 Rh (×2); O to 1 Rh (×2); C to 2 Rh", "NH2*": "N to 2 Rh"}, "along_the_path": {"before": {"eV_against_the_top_on_the_structures_mesh": -0.81, "parting_N15–H18_Å": 1.04, "forming_O14–H18_Å": 1.87, "bonded": "C to 1 Rh (×2); O to 1 Rh (×2); C to 2 Rh; N to 1 Rh"}, "top": {"eV_against_the_top_on_the_structures_mesh": 0.0, "parting_N15–H18_Å": 1.74, "forming_O14–H18_Å": 1.03, "bonded": "C to 1 Rh (×2); O to 1 Rh (×2); C to 2 Rh; N to 1 Rh"}, "after": {"eV_against_the_top_on_the_structures_mesh": -0.49, "parting_N15–H18_Å": 2.65, "forming_O14–H18_Å": 0.99, "bonded": "C to 1 Rh (×2); O to 1 Rh (×2); C to 2 Rh; N to 2 Rh"}}, "at_the_top": {"bonds_to_the_slab_Å": {"C5–Rh(s)": [2.17], "O6–Rh(s)": [2.01], "C7–Rh(s)": [2.33, 2.44], "C9–Rh(s)": [2.11], "O14–Rh(s)": [2.22], "N15–Rh(s)": [2.04]}, "own_bonds_Å": {"C1–C5": 1.52, "C5–O6": 1.33, "C5–C7": 1.47, "C7–C9": 1.45, "C9–C10": 1.51, "C9–O14": 1.41}, "bader_charge_e": -0.69, "bader_charges_e": {"C1": 0.02, "C5": 0.6, "O6": -0.99, "C7": -0.11, "C9": 0.42, "C10": 0.02, "O14": -1.05, "N15": -1.05}, "work_function_eV": {"clean": 5.37, "with_it": 4.46}, "d_band_centre_of_the_bonded_atoms_when_clean_eV": -1.69, "largest_move_of_a_slab_atom_Å": 0.13, "wavenumbers_cm-1": "212i 73 106 119 153 166 178 215 226 240 267 281 315 355 410 426 447 477 517 568 586 614 706 782 833 867 941 968 976 989 1004 1084 1144 1193 1236 1329 1335 1349 1398 1402 1414 1415 1425 1453 2566 2890 2898 2943 2952 3020 3026 3056 3232 3411", "structure_Å": "C1 0.00 0.00 2.95; H2 -0.03 -1.10 2.93; H3 -0.13 0.35 3.99; H4 0.99 0.34 2.60; C5 -1.09 0.62 2.09; O6 -1.02 1.94 1.99; C7 -2.38 -0.08 2.05; H8 -2.34 -1.10 2.43; C9 -3.71 0.50 2.11; C10 -4.76 -0.17 2.97; H11 -4.63 0.16 4.02; H12 -4.67 -1.26 2.92; H13 -5.77 0.12 2.64; O14 -3.79 1.90 2.14; N15 -6.07 3.33 1.90; H16 -5.46 4.15 2.05; H17 -6.91 3.44 2.47; H18 -4.76 2.23 2.26; Rh(s) -0.94 -0.19 0.08; Rh(s) -0.93 2.53 0.07; Rh(s) -3.69 -0.19 0.12; Rh(s) -3.63 2.55 0.03; Rh(s) -6.37 2.51 0.06"}}, "run_times": ["a search for a fragment's poses with the learned potential PET-MAD (94 atoms): 779 s on 16 vCPUs (AMD EPYC).", "a search for a step's saddles with the learned potential PET-MAD (98 atoms): 1,162 s on 16 vCPUs (AMD EPYC).", "rev-vdW-DF2 search for a saddle and its ends in our DFT code, with the learned potential PET-MAD choosing the steps (98 atoms): 1,449 s on 16 vCPUs (Intel Xeon).", "rev-vdW-DF2 relaxation of a slab in our DFT code (80 atoms): 67 s on 16 vCPUs (Intel Xeon).", "rev-vdW-DF2 single point on a slab in our DFT code, with a search for lower electronic states, 3 runs (80 to 98 atoms): 36 to 886 s each on 16 vCPUs (AMD EPYC, Intel Xeon).", "r²SCAN+rVV10 single point on a slab in our DFT code, with a search for lower electronic states, 2 runs (80 to 98 atoms): 157 to 253 s each on 16 vCPUs (AMD EPYC).", "optB88-vdW single point on a slab in our DFT code, with a search for lower electronic states, 2 runs (80 to 98 atoms): 87 to 129 s each on 16 vCPUs (Intel Xeon).", "RPBE single point on a slab in our DFT code, with a search for lower electronic states, 2 runs (80 to 98 atoms): 111 to 153 s each on 16 vCPUs (Intel Xeon).", "searches for saddles and their ends with a learned potential, and not DFT (98 atoms): 40 s on one shared H100.", "rev-vdW-DF2 force constants of an adsorbate by finite differences in our DFT code, 3 runs (98 atoms): 941 to 1,008 s each on 16 vCPUs (AMD EPYC, Intel Xeon)."]}